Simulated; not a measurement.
{"formula": "Tl2BaMo2O8", "space_group": "R-3m", "property": "spin–orbit splittings at the band edges", "method": {"name": "r²SCAN with spin–orbit coupling", "program": "dft", "known_error": "In our tests on 11 semiconductors with no atom heavier than tellurium, r²SCAN's split-off energies were typically 5% under the measured ones (in Carrier and Wei, arXiv:cond-mat/0403409), while its gaps are usually too narrow, and its spin splittings have had only one test against measurement (Sakano et al., arXiv:1205.3005)."}, "notes": ["The bands, and so the gap, were made self-consistent with spin–orbit coupling, with no atom moved.", "The crystal has an inversion, which with time reversal keeps every level twofold, so no band's spins are split.", "Coordinates of k are in the reciprocal axes of the conventional cell.", "The remaining notes are on the crystal's structure and ground state.", "In a wide-gap oxide of Ti, V, Nb, Ta, Mo or W, the gap in r²SCAN is typically 0 to 15% below the measured edge of absorption, by our tests."], "structure": {"cell": {"a": 6.061, "c": 22.039}, "sites": [["Tl", "6c", 0, 0, 0.1944], ["Ba", "3a", 0, 0, 0], ["Mo", "6c", 0, 0, 0.4018], ["O", "6c", 0, 0, 0.322], ["O", "18h", 0.1602, 0.8398, 0.5727]], "relaxed_in": "r²SCAN", "starting_structure": "a calculated one from the Materials Cloud three-dimensional crystals database, as copied in the data set Massive Atomic Diversity"}, "values": {"r²SCAN_gap_without_the_coupling_eV": 3.94, "r²SCAN_gap_with_the_coupling_eV": 3.85, "valence_top_at": "zone-boundary point k = (0.5, 0, 0.5)", "conduction_bottom_at": "near k = (0, 0.29, 0.52)", "valence_spin_splitting_meV": 0, "valence_spin_splitting_coefficient_α_eV_Å": 0, "conduction_spin_splitting_meV": 0, "conduction_spin_splitting_coefficient_α_eV_Å": 0}, "ground_state": {"method": "r²SCAN", "program": "dft", "energy_above_hull_meV_per_atom": 12, "magnetic_order": "none"}, "notes_on_the_results": {"notes": ["Without the coupling, neither edge is a threefold level that lies clear of the other bands, so no split-off energy is given."]}, "run_times": {"this_property": ["r²SCAN+SOC single point with band energies (13 atoms, 49 k-points, with a search for the band edges over many further k-points): 12 s on 16 vCPUs (AMD EPYC)."]}}